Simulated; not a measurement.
{"formula": "Ba3Lu2UO9", "space_group": "P-3m1", "property": "refractive index and optical absorption", "method": {"name": "r²SCAN by independent particles, moved to HSE06's gap, without excitons, local fields, phonons or spin–orbit coupling", "program": "dft", "known_error": "In our tests on 54 crystals with direct gaps over 1.2 eV, it missed the refractive index measured below the gap by 3% on average, while Abbe numbers were about a quarter too high, and absorption near the edge was often only half the measured."}, "notes": ["With an empty 5f shell, the real absorption can begin far under HSE06's gap. UO₃'s begins about 1 eV under it (Wei et al., Chem. Sci. 16, 6744, 2025), and uranyl salts absorb from 2.5 eV (Skrodzki et al., Sci. Rep. 8, 11629, 2018), though our HSE06 gives UO₂F₂ a gap of 5.0 eV. If p, d or f levels of uranium form a band edge, spin–orbit coupling mixes them, which can brighten a weak or forbidden transition, though not one that parity forbids. r²SCAN misplaces the f levels of uranium, so the transitions from or to them are unreliable.", "r²SCAN puts lutetium's filled 4f level too high, so it may form the valence top here or mix into it, where a real crystal's doesn't.", "The onsets share the error of HSE06's gap. In our three tests on gaps that end in an empty f level, HSE06 without spin–orbit coupling lay 0 to 1.1 eV above the measured optical gap.", "The remaining notes are on the crystal's structure and ground state.", "Where empty 5f levels set the gap, that in r²SCAN can be far narrower than a hybrid functional's, and we haven't tested it against measurement.", "With spin–orbit coupling a gap in r²SCAN is usually too narrow, so it needn't be nearer the real one than the gap without."], "caution": "Some of these results are doubtful; see the notes after them.", "values": {"refractive_index_at_long_wavelengths": 1.99, "electronic_permittivity": 3.96, "refractive_index_at_589_nm": 2.03, "refractive_index_at_589_nm_by_polarisation": {"across c": 2.03, "along c": 2.04}, "birefringence_at_long_wavelengths": 0.009, "birefringence_at_589_nm": 0.011, "abbe_number": 34, "onset_of_direct_absorption_at_1_per_μm_eV": 4.43, "onset_above_band_gap_eV": 0.94, "onset_of_direct_absorption_at_10_per_μm_eV": 4.82, "direct_absorption_at_589_nm_per_μm": 0, "efficiency_of_an_ideal_solar_cell_0.5_μm_thick_by_direct_absorption_percent": 0.2}, "structure": {"cell": {"a": 6.091, "c": 7.496}, "sites": [["Ba", "1a", 0, 0, 0], ["Ba", "2d", "1/3", "2/3", 0.3074], ["Lu", "2d", "1/3", "2/3", 0.8394], ["U", "1b", 0, 0, 0.5], ["O", "3e", 0.5, 0, 0], ["O", "6i", 0.1608, 0.8392, 0.6607]], "relaxed_in": "r²SCAN", "starting_structure": "a guess, made by putting other elements into another crystal's structure, and relaxing or resizing it with learned potentials"}, "ground_state": {"method": "r²SCAN", "program": "dft", "energy_above_hull_meV_per_atom": 0, "magnetic_order": "none"}, "notes_on_the_results": {"notes": ["Every transition is moved up by 1.71 eV, which makes the least direct gap 3.49 eV, as in HSE06. That is also its band gap.", "The transition across r²SCAN's least direct gap, at L, is forbidden or nearly so: its Kane energy 2|p|²/m is under 0.01 eV. No transition at that point up to 3.0 eV higher has a mean Kane energy of 1 eV.", "Direct absorption that is under 1 per μm, but can still matter in a thick piece, begins at the least direct gap of 3.49 eV.", "The polarisations' onsets lie close together: their spread, from where one reaches 1 per μm to where all do, is 0.05 eV.", "Up to 10 eV, the mean ε₂, smoothed by 0.1 eV, has 5 peaks, of which the lowest in energy and the most prominent are 1.6 at 5.3 eV, 3.5 at 6.0 eV, 5.7 at 8.8 eV and 7.5 at 9.6 eV.", "Spin–orbit coupling, which is left out, narrows the least direct gap by 0.14 eV, and may move the onsets by as much."]}, "run_times": {"this_property": ["HSE06 single point with band energies (15 atoms, 36 k-points, bands at 3 k-points): 43 s on 16 vCPUs (AMD EPYC).", "r²SCAN single point with independent-particle optics (15 atoms, 100 k-points, 161 bands, k·p interpolation between the k-points): 82 s on 4 vCPUs (AMD EPYC).", "r²SCAN single point with independent-particle optics (15 atoms, 100 k-points, 1 k-point for the optics, 60 empty bands): 30 s on 4 vCPUs (AMD EPYC).", "Together these used 19 vCPU-minutes."]}}